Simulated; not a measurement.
{"material": "amorphous Ge₁₃S₆₁Se₂₆", "family": "infrared chalcogenide glasses", "design": {"base": "S", "second": "Ge", "second_percent": 13, "third": "Se", "third_percent": 26, "fourth": null, "fourth_percent": 0}, "nominal_atomic_percent": {"Ge": 13.0, "S": 61.0, "Se": 26.0}, "method": "One cell of this glass, which learned potentials quenched from the melt and DFT then relaxed. One cell's values scatter about the glass's. The melts were cooled under a load, which was chosen to bring six trial glasses near their measured densities. So fast a quench leaves more disorder than a real glass has, and the composition may really crystallise or unmix. VASP then calculated the cells in r²SCAN+rVV10 at one k-point, without spin. A cell counts as relaxed if no force is over 0.15 eV/Å. A learned potential proposes how the ions follow a strain or a field, and directions in which it slides are pinned. That can leave one cell's modulus a fifth too high. The moduli are Voigt's averages, an upper bound. Neighbours are counted within 0.4 Å of the sum of their covalent radii but not across four-membered rings, and their means are over the atoms. The mean bond length averages each kind of bond's median. The formation energy is from the elements' crystals and molecules, whose runs had their own cutoff and k-meshes, with no correction. The electrons' responses are plain r²SCAN's. The spectrum is of independent electrons on a finer mesh, with the empty bands raised by HSE06's shift. Tauc's line is fitted where α is 100,000 to 400,000 per cm. The index is at 1550 nm, from that spectrum alone. The index leaves out the defects' absorption, below the Tauc gap or under 0.25 eV in r²SCAN. A nearly gapless cell's index can be a fifth from the others'.", "check_against_measurements": {"summary": "Against measurements on chalcogenide films and glasses, this method's mean error, and its root-mean-square error in a change, were: density 3% low and 4% (32 cases, and 1 with no value); Young's modulus 14% low and 20% (32 cases); index 7% high and 11% (18 cases); dielectric constant κ 4% high and 24% (8 cases, and 2 with no value); Tauc gap 22% low and 29% (27 cases). Over amorphous materials of all sorts, they were 1% high and 2% for 50 bond lengths, and 1% high and 13% for 53 coordination numbers. Between like materials the Tauc gap did no better than predicting no change. There were too few cases to judge dielectric constant κ. No formation energy or thermal conductivity was compared.", "properties": {"density": {"bar": "met", "least_change_taken_as_resolved": "10%"}, "Young's modulus": {"bar": "missed, with an error in a change of 20%, against a bar of 13% and 44% for predicting no change", "least_change_taken_as_resolved": "22%"}, "refractive index": {"bar": "missed, with an error in a change of 11%, against a bar of 3.5% and 22% for predicting no change", "least_change_taken_as_resolved": "13%"}, "mean bond length": {"bar": "missed, with an error in a change of 2.7% among films, against a bar of 2% and 22% for predicting no change", "least_change_taken_as_resolved": "4%"}, "mean coordination number": {"bar": "missed, with an error in a change of 13% (15% among films), against a bar of 10% and 69% for predicting no change", "least_change_taken_as_resolved": "17%"}}, "failed": {"Tauc gap, between like materials": "an error in a change of 29%, against a bar of 9% and 24% for predicting no change"}}, "atoms_in_the_cell": {"Ge": 13, "S": 61, "Se": 26}, "density_g_per_cm3": 2.897, "youngs_modulus_gpa": 10.422, "mean_coordination": 2.26, "mean_bond_length_angstrom": 2.211, "formation_energy_ev_per_atom": -0.043, "static_dielectric_constant": 5.885, "refractive_index": 2.172, "bulk_modulus_gpa": 9.508, "shear_modulus_gpa": 3.956, "electronic_dielectric_constant": 4.852, "hse06_gap_between_levels_at_gamma_ev": 2.564, "failures": [], "structure_from_the_learned_potential": {"cubic_cell_side_angstrom": 14.309, "positions_angstrom": {"Ge": [[3.598, 4.833, 10.751], [3.223, 13.437, 11.701], [12.812, 11.269, 10.37], [3.503, 5.855, 7.547], [6.758, 1.985, 0.345], [13.645, 9.445, 13.098], [11.929, 3.212, 8.275], [0.912, 10.464, 4.865], [0.372, 14.216, 10.034], [2.152, 4.891, 4.384], [3.883, 1.569, 4.277], [2.783, 8.274, 5.158], [6.351, 13.096, 12.931]], "S": [[12.663, 0.243, 0.905], [11.519, 11.571, 4.991], [3.931, 3.728, 3.704], [7.675, 8.041, 3.393], [10.445, 12.599, 6.389], [12.953, 13.119, 9.15], [1.791, 7.545, 12.624], [4.437, 7.565, 6.501], [0.877, 8.712, 6.274], [10.829, 5.074, 8.888], [7.533, 11.996, 9.966], [2.141, 0.79, 12.701], [12.889, 3.193, 6.249], [13.663, 3.119, 9.714], [9.603, 14.212, 11.278], [0.272, 12.465, 5.557], [13.924, 1.004, 2.359], [3.055, 10.316, 4.281], [7.865, 7.379, 8.235], [10.51, 1.487, 8.374], [1.951, 1.154, 5.313], [5.67, 1.266, 5.656], [0.67, 1.796, 8.86], [8.542, 8.683, 6.778], [9.411, 7.819, 13.653], [9.512, 14.118, 5.338], [8.914, 5.064, 5.953], [1.722, 4.959, 6.567], [2.279, 13.088, 9.718], [11.302, 2.899, 4.984], [2.267, 4.125, 12.396], [6.985, 7.013, 1.768], [13.859, 9.654, 3.288], [5.412, 8.531, 9.982], [10.97, 11.228, 11.732], [7.474, 8.437, 9.949], [0.313, 10.767, 11.564], [10.924, 13.026, 12.611], [1.016, 8.484, 14.255], [2.607, 6.399, 9.513], [4.337, 0.357, 2.413], [6.012, 10.766, 2.662], [4.854, 12.243, 0.03], [4.366, 10.923, 7.436], [14.053, 11.133, 1.809], [6.913, 3.038, 12.68], [9.29, 11.653, 2.363], [5.465, 5.786, 11.653], [5.257, 14.303, 11.412], [1.082, 2.051, 1.419], [11.156, 1.536, 0.491], [6.142, 9.271, 4.045], [9.36, 13.084, 9.687], [5.797, 4.721, 13.319], [5.178, 4.42, 7.992], [13.384, 8.041, 9.875], [12.355, 9.56, 8.967], [4.165, 3.2, 9.308], [7.516, 11.423, 11.893], [7.669, 2.785, 3.72], [0.12, 4.288, 3.684]], "Se": [[0.658, 5.648, 12.248], [11.919, 3.105, 13.356], [5.922, 12.263, 6.764], [2.175, 13.469, 6.261], [7.328, 8.241, 14.273], [0.034, 0.224, 12.346], [4.413, 1.834, 0.795], [11.46, 5.054, 0.195], [9.253, 4.125, 10.127], [7.419, 12.346, 3.295], [8.219, 3.34, 1.658], [9.491, 5.672, 13.208], [5.034, 0.126, 7.386], [12.435, 7.725, 11.837], [0.478, 4.21, 1.53], [2.649, 6.91, 3.261], [7.146, 4.698, 4.736], [10.62, 8.027, 6.444], [12.41, 10.721, 0.437], [7.866, 14.242, 0.024], [4.578, 10.547, 9.637], [3.388, 11.4, 12.925], [11.164, 0.826, 4.263], [10.15, 10.254, 3.838], [10.385, 6.311, 4.847], [8.564, 2.52, 8.553]]}}, "structure_relaxed_by_dft": {"cubic_cell_side_angstrom": 14.159, "positions_angstrom": {"Ge": [[3.696, 4.753, 10.527], [2.985, 13.001, 11.769], [12.584, 11.016, 10.278], [3.653, 5.906, 7.388], [6.55, 1.762, 0.317], [13.26, 9.053, 13.049], [12.049, 3.234, 8.345], [0.945, 10.462, 4.682], [0.331, 13.945, 9.935], [2.209, 4.948, 4.247], [3.877, 1.614, 4.271], [2.877, 8.292, 4.981], [6.11, 12.626, 12.978]], "S": [[12.472, 0.265, 0.882], [11.469, 11.571, 5.219], [3.951, 3.74, 3.549], [7.639, 8.347, 3.214], [10.35, 12.62, 6.539], [12.768, 12.86, 9.026], [1.76, 7.314, 12.681], [4.582, 7.596, 6.283], [0.991, 8.72, 6.127], [10.885, 5.106, 8.799], [7.222, 11.927, 9.886], [1.842, 0.422, 12.866], [13.011, 3.268, 6.311], [13.792, 3.084, 9.77], [9.349, 14.022, 11.32], [0.318, 12.482, 5.352], [13.701, 1.091, 2.326], [3.085, 10.325, 4.044], [8.052, 7.373, 8.031], [10.677, 1.482, 8.548], [1.997, 1.295, 5.435], [5.663, 1.34, 5.689], [0.825, 1.693, 8.851], [8.697, 8.755, 6.587], [9.192, 7.728, 13.219], [9.499, 0.072, 5.522], [8.844, 5.152, 5.669], [1.834, 5.05, 6.44], [2.179, 12.707, 9.711], [11.364, 3.069, 5.119], [2.409, 3.958, 12.178], [6.866, 7.194, 1.706], [13.64, 9.532, 3.267], [5.523, 8.355, 9.718], [10.627, 10.954, 11.438], [7.581, 8.413, 9.716], [0.092, 10.562, 11.689], [10.615, 12.608, 12.544], [0.748, 8.083, 0.11], [2.715, 6.408, 9.37], [4.153, 0.273, 2.448], [6.092, 11.331, 2.872], [4.649, 11.519, 0.12], [4.278, 10.8, 7.281], [13.309, 10.989, 1.786], [6.869, 2.793, 12.501], [9.387, 12.005, 2.593], [5.6, 5.607, 11.438], [4.994, 13.973, 11.605], [0.978, 2.162, 1.364], [10.954, 1.508, 0.385], [6.165, 9.585, 3.942], [9.05, 13.044, 9.661], [5.815, 4.525, 13.115], [5.326, 4.464, 7.816], [13.351, 7.859, 9.752], [12.247, 9.302, 8.83], [4.23, 3.183, 8.995], [7.293, 11.127, 11.733], [7.468, 2.809, 3.673], [0.114, 4.437, 3.639]], "Se": [[0.735, 5.42, 12.048], [11.811, 3.107, 13.172], [5.865, 12.179, 6.735], [2.22, 13.392, 6.198], [7.143, 8.209, 13.939], [13.922, 0.051, 12.196], [4.207, 1.69, 0.773], [11.235, 5.023, 0.172], [9.118, 4.172, 9.79], [7.607, 12.669, 3.744], [7.986, 3.201, 1.553], [9.279, 5.547, 12.968], [5.039, 0.182, 7.424], [12.29, 7.332, 11.618], [0.347, 4.306, 1.468], [2.757, 6.923, 3.08], [7.021, 4.811, 4.535], [10.7, 8.003, 6.134], [11.797, 10.011, 0.562], [7.579, 13.81, 0.253], [4.476, 10.285, 9.444], [3.256, 10.837, 12.713], [11.107, 1.024, 4.352], [10.148, 10.385, 3.88], [10.287, 6.366, 4.472], [8.744, 2.516, 8.189]]}}, "run_times": ["melt and quench on a learned NEP in LAMMPS, and an anneal on PET-MAD-S 1.6, 6 runs (100 atoms): 959 to 1,061 s each on 4 vCPUs (AMD EPYC).", "r²SCAN+rVV10 relaxation in VASP, 6 runs (100 atoms): 614 to 1,530 s each on 16 vCPUs (AMD EPYC, Intel Xeon).", "r²SCAN response to a field in VASP, 4 runs (100 atoms): 1,880 to 3,095 s each on 16 vCPUs (AMD EPYC).", "r²SCAN+rVV10 force constants in VASP, 4 runs (100 atoms): 489 to 1,045 s each on 16 vCPUs (AMD EPYC, Intel Xeon).", "r²SCAN+rVV10 elastic constants in VASP, 6 runs (100 atoms): 709 to 1,262 s each on 16 vCPUs (AMD EPYC, Intel Xeon).", "HSE06 levels in VASP, 4 runs (100 atoms): 151 to 229 s each on 16 vCPUs (AMD EPYC, Intel Xeon).", "r²SCAN optical spectrum in VASP, 4 runs (100 atoms): 396 to 892 s each on 16 vCPUs (AMD EPYC, Intel Xeon)."]}